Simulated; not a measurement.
{"formula": "PtN2S2", "space_group": "C2/m", "property": "Seebeck coefficient against doping and temperature", "of": {"carriers": "electrons"}, "method": {"name": "Boltzmann equation at a constant relaxation time, on r²SCAN's bands with spin–orbit coupling and without rVV10", "program": "The DFT code and BoltzTraP2 26.3.1", "known_error": "In our only tests with gaps over 1 eV in r²SCAN, on three oxides and TiCoSb, whose gaps reach 2.2 eV, it fell short of all 14 measured coefficients, typically by a third. Our checks add no k-points between the lines that a note describes, so a value can occasionally be off by several times what they show, above all where many bands cross near an edge, as in a supercell."}, "notes": ["Each mass is that of one parabolic band with as many electrons and the same conductivity or Seebeck coefficient.", "While one sign of carrier conducts, the coefficient depends on how the relaxation time changes with energy, and not on its length. The second set of values has scattering in proportion to the density of states, which in doped crystals missed measurements by more, nearly always falling short, and sometimes had the wrong sign.", "Doping only moves the Fermi level in the static crystal's bands, which is crude at 10²¹ per cm³. Phonon drag and polarons are left out, and whether the crystal can be so doped or so heated isn't calculated.", "The remaining notes are on the crystal's structure and ground state.", "The gap in r²SCAN+rVV10 is typically 20 to 30% too narrow, by our tests."], "caution": "Some of these results are doubtful; see the notes after them.", "structure": {"cell": {"a": 6.117, "b": 3.528, "c": 9.237, "beta": 95.18}, "sites": [["Pt", "2a", 0, 0, 0], ["N", "4i", 0.0416, 0, 0.45], ["S", "4i", 0.3149, 0, 0.8651]], "relaxed_in": "r²SCAN+rVV10", "starting_structure": "a calculated one from the Alexandria database"}, "values": {"net_doping_per_cm3": [1e+18, 1e+19, 1e+20, 1e+21], "seebeck_coefficient_microvolt_per_K": {"300 K": [-727, -529, -334, -151], "600 K": [-798, -599, -401, -204], "900 K": [-826, -628, -429, -230]}, "seebeck_coefficient_with_scattering_by_density_of_states_microvolt_per_K": {"300 K": [-615, -418, -236, -114], "600 K": [-753, -555, -360, -182], "900 K": [-814, -616, -419, -229]}, "seebeck_coefficient_by_axis_microvolt_per_K": {"best conducting": {"300 K": [-718, -520, -327, -149], "600 K": [-795, -597, -399, -203], "900 K": [-825, -627, -428, -229]}, "second": {"300 K": [-745, -547, -349, -157], "600 K": [-803, -604, -406, -207], "900 K": [-829, -631, -432, -232]}, "third": {"300 K": [-642, -444, -251, -81], "600 K": [-727, -529, -332, -141], "900 K": [-765, -567, -368, -171]}}, "conductivity_over_relaxation_time_1e18_per_ohm_m_s": {"300 K": [0.034, 0.34, 3.4, 33], "600 K": [0.03, 0.3, 3.0, 29], "900 K": [0.027, 0.27, 2.7, 26]}, "conductivity_over_relaxation_time_by_axis_1e18_per_ohm_m_s": {"best conducting": {"300 K": [0.056, 0.55, 5.5, 51], "600 K": [0.047, 0.47, 4.7, 45], "900 K": [0.041, 0.41, 4.1, 40]}, "second": {"300 K": [0.044, 0.44, 4.5, 46], "600 K": [0.042, 0.42, 4.2, 41], "900 K": [0.038, 0.38, 3.8, 37]}, "third": {"300 K": [0.0033, 0.033, 0.3, 1.8], "600 K": [0.0016, 0.015, 0.15, 1.2], "900 K": [0.001, 0.01, 0.098, 0.83]}}, "undoped_seebeck_coefficient_microvolt_per_K": {"900 K": -637}, "undoped_seebeck_coefficient_with_scattering_by_density_of_states_microvolt_per_K": {"900 K": -622}, "undoped_seebeck_coefficient_by_axis_microvolt_per_K": {"best conducting": {"900 K": -652}, "second": {"900 K": -617}, "third": {"900 K": -781}}, "undoped_conductivity_over_relaxation_time_1e18_per_ohm_m_s": {"900 K": 0.00029}, "undoped_conductivity_over_relaxation_time_by_axis_1e18_per_ohm_m_s": {"best conducting": {"900 K": 0.00044}, "second": {"900 K": 0.00041}, "third": {"900 K": 9.9e-06}}, "undoped_carriers_of_each_sign_per_cm3": {"900 K": 8200000000000000.0}, "fermi_level_above_the_conduction_band_bottom_eV": {"300 K": [-0.14, -0.08, -0.01, 0.06], "600 K": [-0.34, -0.23, -0.11, 0.03], "900 K": [-0.57, -0.39, -0.21, -0.02]}, "conductivity_mass_in_electron_masses": {"300 K": [0.82, 0.82, 0.83, 0.85], "600 K": [0.93, 0.93, 0.93, 0.96], "900 K": [1.1, 1.1, 1.1, 1.1]}, "seebeck_mass_in_electron_masses": {"300 K": [6.1, 6.1, 6.2, 6.2], "600 K": [5.3, 5.3, 5.2, 5.0], "900 K": [4.4, 4.4, 4.4, 4.1]}, "highest_power_factor_over_relaxation_time_1e10_W_per_m_K2_s": {"300 K": 76, "600 K": 120, "900 K": 140}, "doping_at_that_power_factor_per_cm3": {"300 K": 9e+20, "600 K": 1e+21, "900 K": 1e+21}, "seebeck_coefficient_at_that_power_factor_microvolt_per_K": {"300 K": -157, "600 K": -204, "900 K": -230}, "gap_of_these_bands_eV": 1.95}, "ground_state": {"method": "r²SCAN+rVV10", "program": "dft", "energy_above_hull_meV_per_atom": 20, "magnetic_order": "none"}, "notes_on_the_results": {"notes": ["The bands have a gap of 1.95 eV, against a gap of 2.01 eV without spin–orbit coupling.", "Within 0.3 eV of their bottom, the conduction bands have minima at a point near k = (0, 0.48, 0.5) (2 valleys), at a point near k = (0.72, 0.24, −0.4) (4 valleys, 0.03 eV higher), at a point near k = (0.47, 0, −0.52) (2 valleys, 0.03 eV higher) and at a point near k = (0.23, 0.23, −0.08) (4 valleys, 0.05 eV higher). Here k is in the reciprocal axes of the conventional cell. Valleys with a barrier of under 15 meV between them count as one. Where two bands cross, the interpolation can make the crossing look like a valley.", "The sums count the calculated bands' states within 1.2 eV of the band edges, with BoltzTraP2's limit on the Fermi function's argument (fd._FD_XMAX) set to 60. For the second set, our script finds the mean squared velocity at each energy in bins of 0.005 meV, on up to eight randomly shifted k-meshes.", "BoltzTraP2 interpolated the bands from 2,804 k-points that symmetry leaves distinct, and misses further points near the edges by about 1 meV. The crystal's lattice planes lie up to 9.2 Å apart, so each k-point near a band edge was put on a line of 16 across the zone, at right angles to those planes. As a check, the sums were repeated with lines of half as many, and with a Fourier series that is smoother from one line to the next, each time with other random shifts. That changes the given tables of Seebeck coefficients and conductivities by 1% or less, with a coefficient's size taken as at least 86 μV/K and at most 500.", "The undoped values hang on the gap, and the coefficient above all on the assumption that electrons and holes have the same relaxation time. At 900 K they hold only for a perfect crystal, since a real one's defects can outnumber so few carriers. At 300 and 600 K so few carriers cross the gap that they aren't given.", "The values without an axis are for grains of all orientations side by side. In so low a symmetry the axes are the conductivity's principal ones, which are found anew at each doping and temperature. It can conduct under 5% as well along the third as it does at best, so the coefficient there is of little use.", "The highest power factor is sought among the dopings of 10¹⁷ to 10²¹ per cm³ that give the coefficient the carriers' own sign, and leave the Fermi level within 0.5 eV of the gap. At 600 and 900 K it is still rising at one of those limits."]}, "run_times": {"this_property": ["r²SCAN single point, 2 runs (5 atoms): 5 s (98 k-points) and 11 s (384 k-points) on 4 vCPUs (AMD EPYC).", "r²SCAN single point with band energies, 3 runs (5 atoms, 98 k-points): from 5 s (bands at 15 k-points) to 8 s (bands at 165 k-points) on 4 vCPUs (AMD EPYC), summing to 19 s.", "r²SCAN+SOC single point with band energies, 3 runs (5 atoms, 98 k-points): from 6 s (bands at 112 k-points) to 10 s (bands at 307 k-points) on 16 vCPUs (AMD EPYC), summing to 24 s.", "r²SCAN+SOC single point with band energies, 9 runs (5 atoms, 98 k-points): from 25 s to 1.8 min (both of those: bands at 241 k-points) on 4 vCPUs (Intel Xeon), summing to 8.2 min.", "BoltzTraP2, band interpolation and Boltzmann transport, 3 runs (5 atoms, 6 bands): from 26 s (1,414 irreducible k-points) to 82 s (2,804 irreducible k-points) on 4 vCPUs (AMD EPYC), summing to 3.1 min.", "BoltzTraP2, band interpolation and search for valleys (5 atoms, 6 bands, 642 irreducible k-points): 8 s on 4 vCPUs (AMD EPYC).", "Together these used 54 vCPU-minutes."]}}